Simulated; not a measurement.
{"formula": "C26H32N6NiO8", "space_group": "P-1", "property": "magnetic ground state among collinear orders", "method": {"name": "r²SCAN+rVV10", "program": "dft", "known_error": "On insulators without a U in our tests, it told rightly whether a magnet has a net moment or is an antiferromagnet in 124 of 135, missed measured ordered moments by 0.4 μB on average, and gave an order to 9 of 22 that really have none. Its competing phases and elements may have used any of our builds. Put on one zero, their energies agreed within 0.13 meV per atom in nine of ten, but about one magnetic run in fifty ended in another state."}, "notes": ["The moments are spins alone, and a site's is that within a sphere whose radius is about 0.4 of its atom's shortest bond.", "Without a U, the gap in r²SCAN+rVV10 of a compound with moments on an open d shell can be several times too narrow."], "caution": "Some of these results are doubtful; see the notes after them.", "values": {"magnetic_order": "ferromagnetic", "kind_of_order_is_decided_in_this_method": false, "net_moment_μB_per_formula_unit": 2.0, "magnetisation_T": 0.037, "site_moments_μB": {"Ni": 1.63}}, "structure": {"cell": {"a": 5.681, "b": 9.339, "c": 13.07, "alpha": 106.58, "beta": 97.36, "gamma": 105.66}, "sites": [["N", "2i", 0.1075, 0.8105, 0.0221], ["N", "2i", 0.133, 0.2914, 0.3225], ["N", "2i", 0.2701, 0.036, 0.8213], ["H", "2i", 0.0499, 0.7456, 0.6738], ["H", "2i", 0.0438, 0.8022, 0.0904], ["H", "2i", 0.0014, 0.1214, 0.45], ["H", "2i", 0.0423, 0.7971, 0.3624], ["H", "2i", 0.0859, 0.6107, 0.4756], ["H", "2i", 0.1796, 0.4032, 0.3201], ["H", "2i", 0.1977, 0.192, 0.2036], ["H", "2i", 0.2507, 0.452, 0.7364], ["H", "2i", 0.2982, 0.8564, 0.0422], ["H", "2i", 0.3054, 0.8743, 0.3136], ["H", "2i", 0.29, 0.0923, 0.5971], ["H", "2i", 0.3382, 0.4139, 0.0343], ["H", "2i", 0.3844, 0.7065, 0.8881], ["H", "2i", 0.3782, 0.0933, 0.1708], ["H", "2i", 0.3725, 0.578, 0.6202], ["H", "2i", 0.4738, 0.666, 0.1885], ["Ni", "1a", 0, 0, 0], ["C", "2i", 0.0309, 0.6628, 0.9362], ["C", "2i", 0.1195, 0.4821, 0.7855], ["C", "2i", 0.1218, 0.6245, 0.2384], ["C", "2i", 0.196, 0.625, 0.8713], ["C", "2i", 0.2072, 0.7741, 0.3362], ["C", "2i", 0.21, 0.4432, 0.0853], ["C", "2i", 0.2018, 0.1798, 0.4666], ["C", "2i", 0.2847, 0.5848, 0.1718], ["C", "2i", 0.2866, 0.6697, 0.4916], ["C", "2i", 0.2952, 0.2743, 0.4061], ["C", "2i", 0.3788, 0.7615, 0.4288], ["C", "2i", 0.3635, 0.1632, 0.5484], ["C", "2i", 0.4464, 0.6518, 0.5733], ["O", "2i", 0.1202, 0.0942, 0.7864], ["O", "2i", 0.2609, 0.1384, 0.1402], ["O", "2i", 0.298, 0.0341, 0.9197], ["O", "2i", 0.4018, 0.9783, 0.7625]], "relaxed_in": "r²SCAN+rVV10", "starting_structure": "a measured one from the Crystallography Open Database"}, "ground_state": {"method": "r²SCAN+rVV10", "program": "dft", "energy_above_hull_meV_per_atom": 246}, "notes_on_the_results": {"notes": ["The lowest orders that were compared lie within 1 meV per magnetic atom of each other, so in this method the crystal would order only below about 10 K, if at all, unless other pairs of spins couple more strongly.", "Its volume ends 6% smaller than in the measured structure from which it began. The calculation leaves out thermal and zero-point expansion.", "The magnetic order is undecided, since the lowest states are too close to rank with confidence. One of them has opposed spins and no net moment, and the values are for another.", "This is the lowest state found from nine collinear starts. With the full k-points, and relaxed only where that promised a gain, the best other state, in which the share of Ni–Ni pairs that are opposed is none at 5.68 Å, all at 9.34 Å and none at 13.07 Å, lies within 0.1 meV per Ni of it. The gap depends on the order: in r²SCAN+rVV10 and on the same k-points, another state, with opposed spins and no net moment, has a gap that is 0.11 eV wider.", "Removing the spin costs 1.7 eV with no atom moved, so that wasn't relaxed."]}}